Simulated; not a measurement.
{"formula": "K11Cd2Sb5", "space_group": "P-1", "property": "spin–orbit splittings at the band edges", "method": {"name": "r²SCAN with spin–orbit coupling", "program": "dft", "known_error": "In our tests on 11 semiconductors with no atom heavier than tellurium, r²SCAN's split-off energies were typically 5% under the measured ones (in Carrier and Wei, arXiv:cond-mat/0403409), while its gaps are usually too narrow, and its spin splittings have had only one test against measurement (Sakano et al., arXiv:1205.3005)."}, "notes": ["The bands, and so the gap, were made self-consistent with spin–orbit coupling, with no atom moved.", "The crystal has an inversion, which with time reversal keeps every level twofold, so no band's spins are split.", "The remaining notes are on the crystal's structure and ground state.", "Without spin–orbit coupling, a narrow gap in r²SCAN+rVV10 of a compound of Sb, Te, Hg or Tl can be too wide as well as too narrow."], "values": {"r²SCAN_gap_without_the_coupling_eV": 1.04, "r²SCAN_gap_with_the_coupling_eV": 0.96, "valence_top_at": "Γ", "conduction_bottom_at": "Γ", "valence_spin_splitting_meV": 0, "valence_spin_splitting_coefficient_α_eV_Å": 0, "conduction_spin_splitting_meV": 0, "conduction_spin_splitting_coefficient_α_eV_Å": 0}, "structure": {"cell": {"a": 9.869, "b": 11.942, "c": 12.773, "alpha": 103.54, "beta": 97.24, "gamma": 107.61}, "sites": [["K", "2i", 0.054, 0.2069, 0.2668], ["K", "2i", 0.126, 0.4067, 0.0169], ["K", "2i", 0.1428, 0.9245, 0.0362], ["K", "2i", 0.2058, 0.0594, 0.5711], ["K", "2i", 0.2057, 0.5785, 0.5703], ["K", "2i", 0.3056, 0.3945, 0.776], ["K", "2i", 0.3428, 0.9082, 0.7839], ["K", "2i", 0.3663, 0.8262, 0.4404], ["K", "2i", 0.365, 0.334, 0.469], ["K", "2i", 0.3958, 0.7508, 0.1415], ["K", "2i", 0.4157, 0.2712, 0.1351], ["Cd", "2i", 0.0543, 0.5429, 0.2824], ["Cd", "2i", 0.0539, 0.8752, 0.2859], ["Sb", "2i", 0.0004, 0.2641, 0.5518], ["Sb", "2i", 0.1899, 0.1318, 0.8655], ["Sb", "2i", 0.1915, 0.6472, 0.8661], ["Sb", "2i", 0.3389, 0.5275, 0.2997], ["Sb", "2i", 0.3403, 0.0442, 0.308]], "relaxed_in": "r²SCAN+rVV10", "starting_structure": "a calculated one from the Materials Project"}, "ground_state": {"method": "r²SCAN+rVV10", "program": "dft", "energy_above_hull_meV_per_atom": 0, "magnetic_order": "none"}, "notes_on_the_results": {"notes": ["Without the coupling, neither edge is a threefold level that lies clear of the other bands, so no split-off energy is given."]}, "run_times": {"this_property": ["r²SCAN single point, 2 runs (36 atoms): 9 s (8 k-points) and 32 s (36 k-points) on 16 vCPUs (AMD EPYC).", "r²SCAN single point with band energies, 2 runs (36 atoms, 8 k-points): 27 s (bands at 15 k-points) and 48 s (bands at 53 k-points) on 16 vCPUs (AMD EPYC).", "r²SCAN+SOC single point with band energies (36 atoms, 8 k-points, with a search for the band edges over many further k-points): 80 s on 16 vCPUs (AMD EPYC).", "Together these used 52 vCPU-minutes."]}}